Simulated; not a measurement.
{"formula": "ZnCr2S4", "space_group": "Fd-3m", "property": "relaxed structure and ground state", "method": {"name": "optB86b-vdW", "program": "VASP 6.6.1", "in_general": "The crystal is relaxed with density functional theory in VASP, a plane-wave PAW code, using optB86b-vdW, a nonlocal van der Waals functional, with spin. DFT starts from a learned potential's guess (PET-MAD or PET-OMat) where that lies near the starting structure, and from the starting structure too where the guess goes far. A few collinear magnetic orders are tried wherever a moment survives, and the relaxation keeps the starting symmetry unless such an order lowers it. All this is at 0 K, for perfectly ordered crystals, without zero-point energy, spin–orbit coupling or a Hubbard U. VASP gives the energies, forces and stresses, and our own optimiser moves the atoms and the cell, with the stress corrected for the finite cutoff.", "caveats": ["This functional's exchange is a GGA's, which makes a magnetic insulator's gap far too narrow, or closes it. In our test rev-vdW-DF2 gave NiCl₂ 1.0 eV, where HSE06 gave 4.2."]}, "notes": ["This functional's exchange is a GGA's, which makes a magnetic insulator's gap far too narrow, or closes it. In our test rev-vdW-DF2 gave NiCl₂ 1.0 eV, where HSE06 gave 4.2."], "structure": {"origin_choice": 2, "cell": {"a": 9.946}, "sites": [["Zn", "8a", 0.125, 0.125, 0.125], ["Cr", "16d", 0.5, 0.5, 0.5], ["S", "32e", 0.2598, 0.2598, 0.2598]], "relaxed_in": "optB86b-vdW", "starting_structure": "a measured one from the Crystallography Open Database", "before_relaxation": {"space_group": "Fd-3m", "origin_choice": 2, "cell": {"a": 9.974}, "sites": [["Zn", "8a", 0.125, 0.125, 0.125], ["Cr", "16d", 0.5, 0.5, 0.5], ["S", "32e", 0.2596, 0.2596, 0.2596]]}}, "values": {"volume_Å3_per_atom": 17.57, "density_g_per_cm3": 4.02, "formation_energy_eV_per_atom": -0.822, "band_gap_eV": 0.73, "least_direct_gap_eV": 0.83, "magnetic_order": "antiferromagnetic", "net_spin_moment_μB_per_formula_unit": 0.0, "largest_atomic_spin_moment_μB": 2.6}, "measured": ["Measured at an unlisted temperature: a = 9.974 Å (Wittlinger et al., Physics and Chemistry of Minerals, 1997; COD 9006521). The relaxed volume is 0.8% smaller. In the measured cell, the relaxed fractional coordinates put every atom within 0.01 Å of its measured place."], "notes_on_the_results": {"notes": ["Relaxed ZnCr₂S₄: space group Fd-3m, 14 atoms in the primitive cell, 17.57 Å³ per atom, 4.02 g/cm³", "Neighbours: Zn has 4 S at 2.32 Å [ZnS₄ tetrahedron]. Cr has 6 S at 2.39 Å [CrS₆ octahedron, angles 85 to 95°]. S has 1 Zn at 2.32 Å and 3 Cr at 2.39 Å. The shortest Cr–Cr distance is 3.52 Å.", "Formation energy: −0.822 eV per atom, from hcp Zn (space group P6_3/mmc), antiferromagnetic bcc Cr (space group Im-3m) and orthorhombic S₈ (space group Fddd).", "Magnetism: antiferromagnetic, with no net moment. Spins are opposed in 1/3 of the Cr–Cr pairs at 3.52 Å. The spins form (100) layers 2.5 Å apart, two up and two down. The moments within atomic spheres, whose radii are about 0.4 of each atom's shortest bond and so grow with it, are Cr ±2.60; S ±0.06 and 0.00 μB.", "This is the lowest state found from six collinear starts. On the structure relaxed from parallel spins, rougher runs with fewer k-points give the states these energies in meV per Cr, by the share of Cr–Cr pairs that are opposed: this order (1/3 at 3.52 Å and 2/3 at 6.11 Å), −9.6; parallel, 0; 2/3 at 3.52 Å and 1/3 at 6.11 Å, +0.6; half at 3.52 Å and half at 6.11 Å, +10.1. With each relaxed and with the full k-points, this state lies 15.1 meV per Cr below parallel spins. The list leaves out further states, from +13.8 up. In the list, the state at 0 is a metal.", "This order strains the crystal by up to 0.3% and shifts atoms by up to 0.02 Å, which is averaged out in the structure above.", "Band gap (optB86b-vdW): 0.73 eV, indirect. The least direct gap is 0.83 eV. That is in the zone of the magnetic cell, which is twice as large as the crystal's primitive cell and folds its bands."]}, "run_times": {"this_calculation": ["VASP, optB86b-vdW single point, 7 runs (14 atoms): from 63 s (5×5×5 k-mesh, light settings) to 3.2 min (6×6×6 k-mesh, spin-polarised) on 16 vCPUs, summing to 13 min.", "VASP, optB86b-vdW single point, 4 runs (28 atoms, spin-polarised): from 3.6 min (64 k-points, light settings) to 11 min (108 k-points) on 32 vCPUs, summing to 24 min.", "The learned potential PET-OMat, finite-difference Hessian to precondition DFT's relaxation, 2 runs: 8 s (28 atoms) and 13 s (14 atoms) on 4 vCPUs (AMD EPYC).", "VASP, optB86b-vdW relaxation (14 atoms, 5×5×5 k-mesh, spin-polarised, 3 steps): 6.0 min on 16 vCPUs (Intel Xeon).", "VASP, optB86b-vdW relaxation (28 atoms, 36 k-points, spin-polarised, 4 steps): 12 min on 32 vCPUs (Intel Xeon).", "VASP, optB86b-vdW single point with band energies (28 atoms, 108 k-points, bands at 46 k-points, spin-polarised): 18 min on 32 vCPUs (AMD EPYC).", "Together these used 34 vCPU-hours."]}}